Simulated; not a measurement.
{"formula": "RbVP2O7", "space_group": "P2_1/c", "property": "effective masses", "method": {"name": "r²SCAN+U without spin–orbit coupling or phonons, as the bare bands' conductivity masses, averaged over each edge's carriers at 300 K", "program": "The DFT code and BoltzTraP2 26.3.1"}, "notes": ["A carrier's mass is the harmonic mean over directions.", "The distance to the next band is the least at one k-point, among the states within 0.1 eV of the edge.", "A density-of-states mass is that of one band with both spins which would hold as many carriers.", "The moments are held in their order, which a real crystal may have lost at 300 K. Another order, even of nearly the same energy, can halve or double a heavy mass.", "Values are capped at 50 mₑ. A heavier mass is only rough, and the interpolation's noise can make it far too light.", "These masses can depend strongly on the U, and with the same U two codes differed by a quarter in one of our tests. Real carriers in such a crystal may hop as small polarons, which are left out.", "Coordinates of k are in the reciprocal axes of the conventional cell.", "The remaining notes are on the crystal's structure and ground state.", "In our tests on oxides, the gap in r²SCAN with a U missed measured ones by 0.5 eV on average, and was about as often too wide as too narrow.", "r²SCAN+U can choose the wrong magnetic order, or give one to a crystal that really has none."], "caution": "Some of these results are doubtful; see the notes after them.", "structure": {"cell": {"a": 7.523, "b": 10.074, "c": 8.27, "beta": 105.79}, "sites": [["Rb", "4e", 0.1839, 0.1846, 0.0494], ["V", "4e", 0.2376, 0.6002, 0.2606], ["P", "4e", 0.1355, 0.5966, 0.8322], ["P", "4e", 0.438, 0.6338, 0.6885], ["O", "4e", 0.0004, 0.5, 0.2751], ["O", "4e", 0.0906, 0.7376, 0.764], ["O", "4e", 0.1484, 0.5889, 0.0164], ["O", "4e", 0.3219, 0.6036, 0.5119], ["O", "4e", 0.3356, 0.5577, 0.811], ["O", "4e", 0.3691, 0.0743, 0.7704], ["O", "4e", 0.4503, 0.7206, 0.237]], "relaxed_in": "r²SCAN+U (U = 1 eV on V)", "starting_structure": "a measured one from the Crystallography Open Database"}, "values": {"electron_mass_mₑ": 9.0, "electron_masses_by_direction_mₑ": {"along c": 4.5, "along b": 9.2, "normal to the bc plane": "over 50"}, "electron_density_of_states_mass_mₑ": 5.9, "effective_density_of_conduction_states_at_300_K_per_cm3": 3.6e+20, "conduction_bottom_at": "Γ", "distance_to_the_next_conduction_band_of_its_spin_eV": 0.0, "distance_to_the_conduction_bottom_of_the_other_spin_eV": 1.28, "hole_mass_mₑ": 33, "hole_masses_by_direction_mₑ": {"along b": 22, "at 2° from the normal to the ab plane": 28, "at 2° from a": "over 50"}, "hole_density_of_states_mass_mₑ": 13, "effective_density_of_valence_states_at_300_K_per_cm3": 1.2e+21, "valence_top_at": "zone-boundary point k = (0.5, 0, 0)", "distance_to_the_next_valence_band_of_its_spin_eV": 0.0, "distance_to_the_valence_top_of_the_other_spin_eV": 1.73}, "ground_state": {"method": "r²SCAN+U", "program": "dft", "energy_above_hull_meV_per_atom": 0, "magnetic_order": "ferromagnetic", "kind_of_order_is_decided_in_this_method": false}, "notes_on_the_results": {"notes": ["The conduction band comes within 0.02 eV of its bottom at the zone-boundary point k = (0.5, 0, 0) too.", "Electrons, whose edge lies at Γ: 4.51 mₑ along c, 9.20 along b and 330 normal to the bc plane, with a harmonic mean of 8.99. Their band comes within 0.02 eV of that edge at the zone-boundary point k = (0.5, 0, 0), where the gap counts as direct. Their density-of-states mass, that of one band with both spins which would hold as many carriers as all their valleys do, is 5.93 mₑ. At the edge's own wavevector, the next band of its spin lies 0.14 eV higher. Among the states within 0.1 eV of the edge, that vertical distance falls to zero. The other spin's edge lies about 1.28 eV higher.", "Holes, whose edge lies at the zone-boundary point k = (0.5, 0, 0): 21.6 mₑ along b, 28.4 at 2° from the normal to the ab plane and 110 at 2° from a, with a harmonic mean of 33.1. Their density-of-states mass, that of one band with both spins which would hold as many carriers as all their valleys do, is 12.8 mₑ. At the edge's own wavevector, the next band of its spin lies 0.08 eV lower. Among the states within 0.1 eV of the edge, that vertical distance falls to zero. The other spin's edge lies about 1.73 eV lower.", "HSE06 puts the valence top at Γ, so the holes' masses may differ from these.", "The gap of these bands, 1.50 eV, is well under HSE06's, 3.20, but HSE06 can overstate the gaps of such compounds, so either may be the nearer.", "The remaining notes are on the crystal's structure and ground state.", "The magnetic order is undecided, since the lowest states are too close to rank with confidence.", "The gap depends on the order: in r²SCAN+U and on the same k-points, another state, with opposed spins and no net moment, has a gap that is 0.06 eV wider."], "on_the_method": {"known_error": "We have no test on magnets or on bands as narrow as its electrons' and holes', whose masses depend strongly on the functional and the U, and whose real carriers often hop as small polarons."}}, "run_times": {"this_property": ["r²SCAN+U single point with band energies, 6 runs (44 atoms, 64 k-points, spin-polarised): from 27 s (bands at 2 k-points) to 3.0 min (bands at 320 k-points) on 16 vCPUs (AMD EPYC), summing to 11 min.", "BoltzTraP2, band interpolation and Boltzmann transport (44 atoms, 12 bands, 328 irreducible k-points): 4 s on 4 vCPUs (AMD EPYC).", "Together these used 3.0 vCPU-hours."]}}